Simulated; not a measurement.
{"step": "cyclo[C(CH2CH3)(SiI)CHCHCHCH]* → (EtCp)* + SiI*", "abbreviations": {"EtCp": "ethylcyclopentadienyl, C7H9"}, "face": "δ-Ni₂Si(100)", "about": "Part of a network of reactions for the thermal atomic layer deposition of Ni2Si on itself. The slab was cut from the crystal at rev-vdW-DF2's lattice (a = 5.016, b = 3.715, c = 7.040 Å), and is 6.9 Å thick, with its lowest 44% of atoms held and Ni outermost. In rev-vdW-DF2 it had the lowest surface energy, by only 1 to 3%, of 57 endings of 9 low-index faces that aren't polar, each in its smallest cell, at chemical potentials midway between those of the film's equilibria with its two neighbouring solids. In rev-vdW-DF2's tests of this slab with Cl, CO and an adatom, a finer k-mesh than the energies' moved an energy of adsorption by up to 0.007 eV (0.5%), a wider cell (where the site was the same) by 0.009 eV (0.7%), and more held layers by 0.07 eV (5.0%), where the percentages are of those energies' mean size. The film is taken to be this form of the crystal, though it may grow in another, or be amorphous.", "method": "Plane-wave PAW DFT in our DFT code. rev-vdW-DF2 made the structures and vibrations, from starts that learned potentials proposed, and r²SCAN+rVV10, optB88-vdW and RPBE are single points on those structures. optB88-vdW is close kin to rev-vdW-DF2, so their agreement shows little, and RPBE has no dispersion, so it binds large fragments too weakly. A star marks what is adsorbed. Each fragment is alone in its cell on a clean face, where a film that grows is crowded and rough. Energies are electronic, with no zero-point energy unless they say so. The slab is Ni48Si24, with its lowest 32 atoms held, in a cell of 1.05 nm² by 25 Å, with a dipole correction. Its k-mesh is 2×2 shifted for structures and 3×3 for energies, which are extrapolated from a Gaussian smearing of 0.2 eV. Each energy had a search for lower electronic states. rev-vdW-DF2's also tested for a magnet, and the other methods have spin only where it found one. Wavenumbers are with the slab held still, so by the reduced mass the stretch of a bond to one of its atoms is too low, by up to about half where that atom is much the lighter. Reactants and products are each at their lowest found, and apart, from runs that aren't among those timed here. Atoms count as bonded within 1.22 times the sum of their covalent radii plus 0.1 Å, and hollows of different stacking aren't told apart.", "search": "The learned potential PET-MAD began 18 scans and 40 guesses with the bonds half made, and refined the lowest, which it also tried at 24 other places. Another learned potential climbed from 32 copies of the lowest tops. DFT tried 2 of the lowest paths, and a lower one may exist. Moves between sites and conformers are taken to be faster than the step. One calculator jumped between all these structures, which is the likely cause of any warning on its trajectory's energy.", "known_errors": ["Against 15 barriers of small molecules on Ru, Rh, Ir and NiAl, derived from measurements (three are those of functionals that match molecular beams, one of them RPBE), the mean absolute error was 0.41 eV (46% of the mean size) in rev-vdW-DF2, 0.50 (55%) in r²SCAN+rVV10, 0.35 (39%) in optB88-vdW and 0.16 (18%) in RPBE. On average rev-vdW-DF2 put the 7 from the gas 0.56 eV (77%) too low, the 5 splittings on the surface 0.29 eV (31%) too low and the 3 recombinations 0.28 eV (22%) too high. In rev-vdW-DF2, 29 differences between them of over 0.2 eV (0.87 on average) were 58% off, and 86% had the right sign. So rev-vdW-DF2 missed our pass mark (0.2 eV and 25%, with differences under 50% off and 85% right in sign). RPBE met it. Trends between faces are barely tested. No measured case had a halogen, a precursor or a large ligand, or was on Mo or a silicide.", "A random 162 steps were searched again on PET-MAD alone, about three times as hard and from another seed. In rev-vdW-DF2 its top was over 0.1 eV lower (about 14% of a typical barrier) in 24, and that much higher in 11. Only 10 of the lower ones were converged saddles that lead to the products, and those were at most 0.5 eV lower.", "As a test of the program alone, VASP made r²SCAN+rVV10 single points on the same structures for 1099 steps of smaller fragments without spin. Its barriers differed from our DFT code's by a mean 0.004 eV (0.6% of their mean size), and by at most 0.03."], "outcome": "On the lowest proposed path DFT couldn't converge this step's saddle, so the barrier is only an estimate, which may be too high or too low. The top is no stationary point: DFT relaxed it with its reacting coordinates held where PET-MAD's path was highest, and with springs on any other bond within the adsorbate that was about to part. ", "reaction_energy_eV": {"rev-vdW-DF2": -0.4, "r²SCAN+rVV10": -0.41, "optB88-vdW": -0.45, "RPBE": -0.42, "range": "0.05 eV, 12% of their mean size (0.05 eV without RPBE)", "signs": "agree"}, "in_rev-vdW-DF2": {"apart": {"cyclo[C(CH2CH3)(SiI)CHCHCHCH]*": "Si to 3 Ni and 2 Si; I to 1 Ni; C to 1 Ni (×4)", "(EtCp)*": "C to 1 Ni (×4)", "SiI*": "Si to 3 Ni and 1 Si; I to 2 Ni"}, "at_the_top": {"bonds_to_the_slab_Å": {"Si9–Ni(s)": [2.24, 2.3, 2.41], "Si9–Si(s)": [2.85, 2.86, 2.89], "I10–Ni(s)": [2.55], "C11–Ni(s)": [2.12], "C13–Ni(s)": [2.14, 2.18], "C15–Ni(s)": [2.13, 2.19], "C17–Ni(s)": [2.11]}, "own_bonds_Å": {"C1–C5": 1.52, "C5–C8": 1.52, "Si9–I10": 2.88, "C8–C11": 1.45, "C11–C13": 1.46, "C13–C15": 1.51, "C8–C17": 1.46, "C15–C17": 1.46}, "bader_charge_e": -0.3, "bader_charges_e": {"C1": 0.03, "C5": 0.06, "C8": -0.07, "Si9": 0.5, "I10": -0.31, "C11": -0.12, "C13": -0.22, "C15": -0.22, "C17": -0.11}, "work_function_eV": {"clean": 4.95, "with_it": 4.4}, "d_band_centre_of_the_bonded_atoms_when_clean_eV": -1.5, "largest_move_of_a_slab_atom_Å": 0.48, "wavenumbers_cm-1": "161i 21 33 78 95 113 129 142 177 199 244 246 264 287 299 347 439 550 565 620 729 761 785 798 832 865 912 930 940 966 1001 1034 1047 1109 1149 1181 1220 1250 1262 1321 1342 1367 1428 1439 1448 2610 2622 2865 2935 2957 2996 3016 3063 3076", "structure_Å": "C1 0.00 0.00 4.00; H2 0.39 0.22 5.00; H3 -1.09 0.11 4.03; H4 0.39 0.77 3.31; C5 0.41 -1.40 3.56; H6 0.00 -2.13 4.30; H7 1.51 -1.52 3.63; C8 -0.07 -1.87 2.20; Si9 1.65 0.01 1.02; I10 4.09 -0.13 2.55; C11 -1.44 -1.61 1.78; H12 -2.04 -0.82 2.23; C13 -2.04 -2.86 1.32; H14 -3.04 -3.16 1.76; C15 -0.94 -3.90 1.32; H16 -1.19 -4.91 1.77; C17 0.27 -3.22 1.78; H18 1.09 -3.76 2.25; Ni(s) 1.63 -0.12 -1.38; Si(s) 3.19 1.58 -0.80; Si(s) 2.16 -2.28 -0.66; Si(s) -0.61 0.33 -0.69; Ni(s) 3.65 -0.64 0.09; Ni(s) 0.97 1.89 0.00; Ni(s) -2.02 -1.40 -0.25; Ni(s) -3.76 -3.21 0.01; Ni(s) 0.51 -3.80 -0.24; Ni(s) -1.20 -5.64 0.03"}}, "doubts": ["Some of these results are doubtful; see the notes after them."], "notes_on_the_results": {"doubts": ["SiI* is 0.16 eV higher in rev-vdW-DF2 in the lowest pose found with no bond past the usual limit."]}, "run_times": ["a search for a fragment's poses with the learned potential PET-MAD (90 atoms): 690 s on 16 vCPUs (AMD EPYC).", "a search for a step's saddles with the learned potential PET-MAD (90 atoms): 2,462 s on 16 vCPUs (AMD EPYC).", "rev-vdW-DF2 search for a saddle and its ends in our DFT code, with the learned potential PET-MAD choosing the steps (90 atoms): 5,142 s on 16 vCPUs (Intel Xeon).", "rev-vdW-DF2 relaxation of a slab in our DFT code (72 atoms): 23 s on 16 vCPUs (AMD EPYC).", "rev-vdW-DF2 single point on a slab in our DFT code, with a search for lower electronic states, 3 runs (72 to 90 atoms): 17 to 282 s each on 16 vCPUs (AMD EPYC).", "r²SCAN+rVV10 single point on a slab in our DFT code, with a search for lower electronic states, 2 runs (72 to 90 atoms): 100 to 216 s each on 16 vCPUs (AMD EPYC, Intel Xeon).", "optB88-vdW single point on a slab in our DFT code, with a search for lower electronic states, 2 runs (72 to 90 atoms): 37 to 110 s each on 16 vCPUs (AMD EPYC, Intel Xeon).", "RPBE single point on a slab in our DFT code, with a search for lower electronic states, 2 runs (72 to 90 atoms): 30 to 39 s each on 16 vCPUs (AMD EPYC).", "searches for saddles and their ends with a learned potential, and not DFT (90 atoms): 35 s on one shared H100.", "rev-vdW-DF2 force constants of an adsorbate by finite differences in our DFT code, 3 runs (90 atoms): 645 to 1,964 s each on 16 vCPUs (AMD EPYC, Intel Xeon)."]}